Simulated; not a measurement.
{"formula": "Zr2Co2Zn3", "space_group": "C2/m", "property": "relaxed structure and formation energy", "method": {"name": "r²SCAN", "program": "dft", "known_error": "On magnetic metals in our tests, it missed measured formation enthalpies by 0.08 eV per atom and volumes by 2% on average. Its competing phases and elements may have used any of our builds. Put on one zero, their energies agreed within 0.13 meV per atom in nine of ten, but about one magnetic run in fifty ended in another state."}, "notes": ["A learned potential took the relaxation's first steps, and DFT finished it. No distortion of lower symmetry was looked for, except any that an order of spins or orbitals brings, so the crystal may be unstable against one.", "The hull is built from a list of measured and predicted phases of these elements, in the same method. Most of those were relaxed by a learned potential and then loosely by DFT, which in a few left the potential's cell as it was.", "In our tests the cohesive energies of 22 transition metals missed by 0.4 eV per atom on average, and a compound carries its elements' errors in proportion.", "The states at the Fermi level are averaged over about 0.1 eV.", "A label such as Zn1 counts that element's sites, in the structure's order.", "The formation energy is relative to ω-Zr (lower in r²SCAN than its usual form), ferromagnetic fcc Co (lower in r²SCAN than its usual form) and hcp Zn.", "Our list of phases has no other structure of this formula, so none was compared.", "r²SCAN puts the magnetic metals Cr, Fe and Co too low in energy beside many of their compounds, so one that has been made can seem unstable, most of all where that element is among its competing phases. In our tests, the formation energies of CoSb, Co₂P, Zr₂Co, HfCo₂, FeGe, FeSi and Cr₃Si lay about 0.1 to 0.2 eV per atom above measured ones, but those of Pt's alloys with Cr or Fe (CrPt₃, FePt, FePt₃ and Fe₃Pt) lay about as far below.", "r²SCAN can give a metal moments that are too large, or that the real one lacks, and can choose the wrong order."], "values": {"formation_energy_eV_per_atom": -0.224, "energy_above_hull_meV_per_atom": 85, "cohesive_energy_eV_per_atom": 3.83, "band_gap_eV": 0.0, "states_at_fermi_level_per_eV_per_atom": 0.53, "unenhanced_sommerfeld_coefficient_mJ_per_K2_per_mol_of_atoms": 1.25, "density_g_per_cm3": 7.64, "volume_Å3_per_atom": 15.42, "magnetic_order": "antiferromagnetic", "kind_of_order_is_decided_in_this_method": true, "net_moment_μB_per_formula_unit": 0.0, "dimensions_of_bonding": 3, "is_polar": false, "nearest_neighbours_Å": {"Co–Co": 2.21, "Co–Zn": 2.41, "Zr–Co": 2.6}, "neighbours": {"Zr": "5 Co (1 at 2.60, 2 at 2.79 and 2 at 2.83 Å), 7 Zn at 2.95 to 3.13 Å and 3 Zr (1 at 3.17 and 2 at 3.26 Å)", "Co": "1 Co at 2.21 Å, 4 Zn (1 at 2.41, 2 at 2.51 and 1 at 2.93 Å) and 5 Zr (1 at 2.60, 2 at 2.79 and 2 at 2.83 Å)", "Zn1": "2 Co at 2.41 Å, 6 Zn (2 at 2.60 and 4 at 2.99 Å) and 4 Zr at 2.95 Å [distorted cuboctahedron]", "Zn2": "3 Co (2 at 2.51 and 1 at 2.93 Å), 5 Zn (2 at 2.53, 1 at 2.60 and 2 at 2.99 Å) and 5 Zr at 2.98 to 3.13 Å"}, "lowest_mixture_of_other_formulas": [{"formula": "ZrZn2", "space_group": "Fd-3m", "share_of_atoms": 0.615, "formation_energy_eV_per_atom": -0.374, "structure_is_from": "the Materials Project"}, {"formula": "Zr6Co23", "space_group": "Fm-3m", "share_of_atoms": 0.36, "formation_energy_eV_per_atom": -0.195, "structure_is_from": "the Materials Project"}, {"formula": "ZrZn3", "space_group": "P6_3/mmc", "share_of_atoms": 0.025, "formation_energy_eV_per_atom": -0.322, "structure_is_from": "the Materials Project"}], "energy_above_that_mixture_meV_per_atom": 85}, "structure": {"cell": {"a": 9.116, "b": 4.08, "c": 5.99, "beta": 104.28}, "sites": [["Zr", "4i", 0.377, 0, 0.6471], ["Co", "4i", 0.0932, 0, 0.6577], ["Zn", "2a", 0, 0, 0], ["Zn", "4i", 0.2939, 0, 0.123]], "relaxed_in": "r²SCAN", "before_relaxation": {"source": "a calculated one from the Alexandria database", "space_group": "C2/m", "cell": {"a": 9.209, "b": 4.002, "c": 6.087, "beta": 101.92}, "sites": [["Zr", "4i", 0.3769, 0, 0.6404], ["Co", "4i", 0.1003, 0, 0.6548], ["Zn", "2a", 0, 0, 0], ["Zn", "4i", 0.2994, 0, 0.1214]]}}, "run_times": {"relaxation_and_ground_state": ["The learned potential PET-OMat, first guess at the structure, which DFT may not use (7 atoms): 11 s on 4 vCPUs (AMD EPYC).", "r²SCAN single point, 3 runs (7 atoms): from 11 s (100 k-points, spin-polarised) to 18 s (400 k-points, spin-polarised, light settings) on 4 vCPUs (AMD EPYC), summing to 42 s.", "r²SCAN single point, 14 runs (spin-polarised): from 11 s (7 atoms, 450 k-points, light settings) to 55 s (14 atoms, 200 k-points, light settings) on 16 vCPUs (AMD EPYC), summing to 5.4 min.", "r²SCAN relaxation, 6 runs (spin-polarised): from 28 s (7 atoms, 384 k-points, 7 steps) to 96 s (14 atoms, 200 k-points, 11 steps) on 16 vCPUs (AMD EPYC), summing to 5.2 min.", "r²SCAN single point, 2 runs (spin-polarised, light settings): 24 s (14 atoms, 200 k-points) and 68 s (7 atoms, 450 k-points) on 16 vCPUs (AMD EPYC).", "r²SCAN single point with band energies (14 atoms, 486 k-points, bands at 306 k-points, spin-polarised): 60 s on 16 vCPUs (AMD EPYC).", "Together these used 3.5 vCPU-hours."]}}